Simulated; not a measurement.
{"formula": "Ga3O3N", "space_group": "P1", "property": "band gap", "method": {"name": "HSE06, without phonons or spin–orbit coupling, but for the values that name the coupling", "program": "dft", "known_error": "In our tests on 31 oxides and halides of Zn, Cd, Ga, In, Ge, Sn or Sb, HSE06's gap was nearly always narrower than the measured one, by 0.55 eV on average."}, "caution": "The crystal's structure or ground state is in some doubt; see the notes after the results.", "values": {"band_gap_eV": 2.59, "gap_type": "direct", "valence_top_at": "Γ", "conduction_bottom_at": "Γ", "least_direct_gap_eV": 2.59, "band_gap_with_spin_orbit_eV": 2.59}, "structure": {"cell": {"a": 6.086, "b": 8.268, "c": 8.33, "alpha": 60.58, "beta": 89.37, "gamma": 89.23}, "sites": [["Ga", "1a", 0, 0, 0], ["Ga", "1a", 0.0007, 0.3965, 0.9453], ["Ga", "1a", 0.006, 0.3357, 0.5935], ["Ga", "1a", 0.2069, 0.1692, 0.3393], ["Ga", "1a", 0.2132, 0.7488, 0.4132], ["Ga", "1a", 0.2177, 0.8167, 0.7653], ["Ga", "1a", 0.5166, 0.4741, 0.014], ["Ga", "1a", 0.5167, 0.8295, 0.0805], ["Ga", "1a", 0.5187, 0.4128, 0.4288], ["Ga", "1a", 0.7122, 0.6528, 0.5982], ["Ga", "1a", 0.7166, 0.0004, 0.6754], ["Ga", "1a", 0.7242, 0.0773, 0.2539], ["O", "1a", 0.0876, 0.2446, 0.8383], ["O", "1a", 0.2201, 0.908, 0.5117], ["O", "1a", 0.2359, 0.8672, 0.1587], ["O", "1a", 0.2419, 0.5614, 0.892], ["O", "1a", 0.2455, 0.2926, 0.4758], ["O", "1a", 0.4704, 0.6069, 0.4878], ["O", "1a", 0.4711, 0.8939, 0.8303], ["O", "1a", 0.4717, 0.2292, 0.2072], ["O", "1a", 0.5277, 0.5728, 0.1744], ["O", "1a", 0.7101, 0.9081, 0.5112], ["O", "1a", 0.9759, 0.5947, 0.5077], ["O", "1a", 0.9768, 0.9146, 0.8228], ["N", "1a", 0.7372, 0.9465, 0.1254], ["N", "1a", 0.7401, 0.2538, 0.5609], ["N", "1a", 0.74, 0.5252, 0.8482], ["N", "1a", 0.9729, 0.2228, 0.1914]], "relaxed_in": "r²SCAN", "starting_structure": "a calculated one from the Alexandria database"}, "ground_state": {"method": "r²SCAN", "program": "dft", "energy_above_hull_meV_per_atom": 82, "band_gap_eV": 1.65, "magnetic_order": "none"}, "notes_on_the_results": {"notes": ["Spin–orbit coupling doesn't change the gap in r²SCAN on this structure, and so is taken not to change HSE06's.", "The remaining notes are on the crystal's structure and ground state.", "Another structure of this formula, one from the Materials Project in space group R-3m, lies 33 meV per atom below the crystal."]}, "run_times": {"this_property": ["HSE06 single point with band energies (28 atoms, 36 k-points, bands at 7 k-points): 1.9 min on 32 vCPUs (Intel Xeon).", "r²SCAN+SOC single point with band energies (28 atoms, 36 k-points, with a search for the band edges over many further k-points): 3.3 min on 16 vCPUs (Intel Xeon).", "Together these used 1.9 vCPU-hours.", "Of these, the runs added for a study of the band edges with spin–orbit coupling (methods run: r²SCAN+SOC) used 52 vCPU-minutes.", "A calculation may also rest on runs that weren't added for it."]}}